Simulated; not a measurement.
{"material": "amorphous Ta₈₃Bi₁₇ oxide", "nominal_atomic_percent": {"Bi": 5.11, "O": 69.97, "Ta": 24.92}, "how_its_cells_were_made": "The learned potential PET-MAD-S 1.6 cooled 6 melts of about 100 atoms (starting temperature 4100 to 4500 K) at 91 to 98 K/ps, with its pressure corrected to DFT's, to 45% of their starting temperature, and then to 300 K in a few ps. VASP, in r²SCAN+rVV10 without spin, then relaxed each glass's atoms and volume at 0 K. Springs kept the hot anions from pairing. So fast a quench leaves more disorder than a real glass has, and the composition may really crystallise or unmix.", "cell": "Number 4 of 6. One cell's values scatter about the glass's.", "atoms_in_the_cell": {"Bi": 5, "O": 70, "Ta": 25}, "structure": {"method": "A learned potential's quench, last relaxed in r²SCAN+rVV10 by our DFT code.", "cubic_cell_side_angstrom": 11.264, "positions_angstrom": {"Bi": [[0.72, 1.57, 6.84], [9.51, 3.84, 2.08], [8.03, 5.75, 9.55], [8.03, 0.22, 0.44], [4.26, 0.37, 7.39]], "O": [[7.81, 9.9, 10.02], [3.05, 8.64, 11.17], [8.43, 9.25, 7.39], [3.76, 1.24, 2.98], [9.61, 3.24, 0.07], [2.67, 0.08, 5.57], [2.1, 8.49, 4.77], [4.37, 5.44, 1.41], [3.81, 2.33, 0.24], [4.52, 10.95, 0.77], [2.51, 10.12, 2.85], [6.94, 6.32, 0.33], [1.73, 2.36, 4.18], [11.16, 8.16, 2.9], [9.62, 4.67, 6.56], [0.07, 3.23, 8.01], [10.95, 9.44, 5.84], [10.56, 3.58, 4.17], [9.77, 1.56, 5.5], [6.81, 6.49, 5.98], [1.07, 4.46, 6.07], [5.83, 9.38, 6.45], [2.95, 4.75, 3.58], [6.72, 1.53, 10.54], [5.07, 3.82, 4.89], [8.06, 10.95, 4.67], [6.59, 0.73, 1.99], [10.48, 6.85, 0.9], [7.6, 2.94, 6.79], [8.4, 4.88, 4.26], [10.03, 4.62, 9.33], [7.75, 8.88, 1.17], [0.64, 6.13, 3.97], [2.47, 7.37, 2.34], [8.55, 7.01, 2.59], [4.65, 5.5, 7.18], [9.76, 6.77, 8.17], [6.22, 6.02, 3.23], [4.85, 7.99, 1.84], [6.9, 4.02, 9.25], [0.4, 4.51, 2.11], [4.45, 7.63, 4.89], [10.43, 9.47, 0.16], [9.46, 7.49, 5.28], [0.28, 0.17, 3.91], [6.36, 7.69, 8.27], [7.03, 8.45, 3.99], [8.86, 2.0, 8.86], [5.32, 2.3, 7.5], [10.99, 9.3, 8.71], [2.54, 1.8, 7.92], [3.94, 0.75, 9.58], [1.8, 6.08, 0.36], [0.3, 6.99, 6.56], [4.92, 10.0, 3.63], [1.1, 2.61, 10.39], [5.58, 0.68, 5.32], [5.0, 9.68, 9.34], [9.43, 1.66, 2.5], [6.63, 0.22, 8.07], [11.19, 0.74, 8.64], [10.25, 0.8, 10.87], [5.53, 3.23, 2.24], [4.18, 6.46, 10.11], [3.55, 7.65, 7.72], [1.48, 5.71, 8.54], [7.5, 2.53, 4.35], [3.52, 4.03, 9.24], [1.77, 10.82, 10.45], [9.52, 10.15, 2.69]], "Ta": [[4.93, 1.48, 1.59], [3.56, 8.62, 3.45], [8.99, 3.35, 5.37], [1.18, 4.18, 4.26], [0.36, 7.91, 4.85], [11.07, 5.23, 7.68], [9.67, 0.44, 3.86], [3.36, 5.87, 8.54], [2.19, 0.47, 3.89], [11.24, 10.65, 10.06], [7.0, 2.19, 8.79], [2.87, 2.42, 9.83], [10.09, 8.45, 7.29], [6.73, 7.36, 1.78], [3.71, 10.29, 10.56], [0.7, 6.4, 1.92], [10.46, 2.6, 9.77], [7.96, 6.7, 4.54], [6.4, 10.08, 4.77], [4.81, 4.69, 3.12], [6.84, 9.61, 8.53], [9.65, 8.58, 1.64], [5.17, 7.33, 6.7], [6.1, 2.47, 5.62], [3.49, 6.89, 0.58]]}}, "density": {"method": "The volume that VASP's r²SCAN+rVV10 gave after the learned potential's quench.", "known_error": "It was 4% from the measured density (root mean square) in 45 oxide glasses and dense films.", "g_per_cm3": 7.77}, "thermal_conductivity": {"method": "Calculated by the harmonic theory of Allen and Feldman, in r²SCAN+rVV10 without spin, by our plane-wave PAW DFT code. That relaxed the cell's atoms again at its volume, to 0.003 eV/Å, and found its force constants by perturbation theory, at 500 eV and Γ. They were interpolated to 4×4×4 wavevectors, with the long-ranged forces of the Born charges. A mode's diffusivity sums its couplings to the others by the heat flux, and we gave that sum's delta function a Gaussian's standard deviation of 1 meV, which is four spacings of the lower half of the modes. The modes have Bose–Einstein statistics, and the structure is frozen at every temperature. Anharmonicity, the long free paths of sound waves, any electrons' heat and a film's interfaces are left out.", "known_error": "It usually reads low, and it failed its check on films. For about 55 bulk oxide glasses at room temperature, it gave a median 0.8 of the measured value, and 0.65 to 1.1 for eight in ten. About a quarter of those were measured as diffusivities, which we multiplied by our own heat capacities. For 19 oxide and nitride films the median was 0.8 too, but that range was 0.5 to 1.6, and it predicted the changes between one laboratory's films no better than assuming none. In–Zn and In–Ga–Zn oxides read 0.45 to 0.75, and no oxide of Hf or Zr could be checked. Other temperatures are nearly unchecked, and the cold values can be much lower still, as Si₃N₄'s was at 100 K.", "at_300_k_w_per_m_k": 0.664, "along_x_y_and_z_at_300_k_w_per_m_k": [0.713, 0.693, 0.587], "by_temperature_w_per_m_k": {"100 K": 0.351, "150 K": 0.468, "200 K": 0.553, "250 K": 0.616, "300 K": 0.664, "400 K": 0.728, "500 K": 0.767, "600 K": 0.791}}, "dielectric_response": {"method": "Perturbation theory in r²SCAN+rVV10 by our DFT code, on a shifted 2×2×2 mesh, with the ions' part from the harmonic modes at Γ. One soft mode can dominate that part in a cell.", "known_error": "These weren't themselves checked against measurements. In 356 oxide cells both constants were a median 2% above those of a method in VASP, whose static constant erred by about 25% against measured oxides. That one was 1.6 to 1.8 times too high for five of nine films with much La or Zr, and only 0.4 to 0.6 of the four highest measured constants, those of Nb₂O₅, SrTa₂O₆, LaLuO₃ and a bismuth borate.", "electronic_dielectric_constant": 4.49, "static_dielectric_constant": 22.5, "mean_born_charges_e": {"Bi": 4.46, "O": -2.57, "Ta": 6.31}}, "run_times": ["r²SCAN+rVV10 relaxation, perturbation theory with a field and Allen–Feldman sums in our DFT code (100 atoms): 586 s on 16 vCPUs (AMD EPYC)."]}